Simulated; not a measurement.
{"formula": "Cs4RbNaBi2", "space_group": "P-6m2", "property": "band gap", "method": {"name": "HSE06, without phonons or spin–orbit coupling, but for the values that name the coupling", "program": "dft", "known_error": "In our tests on 27 semiconductors to which it gave under 1 eV, HSE06 missed the measured gap by 0.2 eV on average."}, "notes": ["The change that spin–orbit coupling makes to the gap is from HSE06 made self-consistent with it.", "In our tests on 16 gaps under 4 eV, HSE06 with the coupling was 0.2 eV narrower than measured on average, and it can be 1 eV narrower in an ionic crystal."], "caution": "Some of these results are doubtful; see the notes after them.", "values": {"band_gap_eV": 0.26, "gap_type": "indirect", "valence_top_at": "M", "conduction_bottom_at": "Γ", "least_direct_gap_eV": 0.5, "least_direct_gap_at": "Γ", "band_gap_with_spin_orbit_eV": 0.0}, "structure": {"cell": {"a": 6.209, "c": 12.09}, "sites": [["Cs", "2g", 0, 0, 0.3355], ["Cs", "2h", "1/3", "2/3", 0.1655], ["Rb", "1e", "2/3", "1/3", 0], ["Na", "1f", "2/3", "1/3", 0.5], ["Bi", "1a", 0, 0, 0], ["Bi", "1d", "1/3", "2/3", 0.5]], "relaxed_in": "r²SCAN+rVV10", "starting_structure": "a calculated one from the Open Quantum Materials Database"}, "ground_state": {"method": "r²SCAN+rVV10", "program": "dft", "energy_above_hull_meV_per_atom": 27, "band_gap_eV": 0.11, "band_gap_with_spin_orbit_eV": 0.0, "magnetic_order": "none"}, "notes_on_the_results": {"notes": ["With the coupling, any gap is under 0.05 eV.", "The remaining notes are on the crystal's structure and ground state.", "Spin–orbit coupling takes the ground state's density of states at the Fermi level from 0.00 to 0.49 per eV per atom."]}, "run_times": {"this_property": ["HSE06 single point with band energies, 6 runs (8 atoms): from 14 s (18 k-points, bands at 3 k-points) to 69 s (32 k-points, bands at 3 k-points) on 16 vCPUs, summing to 4.3 min.", "HSE06+SOC single point with band energies (8 atoms, 32 k-points, bands at 1 k-point): 2.3 min on 32 vCPUs (Intel Xeon).", "Together these used 2.4 vCPU-hours."]}}